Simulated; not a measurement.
{"formula": "CaFeOSe", "space_group": "Pnma", "property": "Bader charges", "method": {"name": "r²SCAN, with Bader's analysis of the density", "program": "our DFT code", "known_error": "In our tests on over 100 crystals, our DFT code's and VASP's mean charges of an element differed by 0.01 e in the median, and by about 0.3 e at most, in perchlorates, where our DFT code's match a calculation with all the electrons."}, "notes": ["A Bader charge is not an oxidation state: in a salt it's usually smaller, and in an alloy it also counts how the atoms share the space.", "Our own script averages the atoms' charges, and gives any maximum of the density on a bond between two like atoms of a non-metal or metalloid to those atoms.", "The remaining notes are on the crystal's structure and ground state.", "r²SCAN can choose the wrong magnetic order, or give one to a crystal that really has none.", "r²SCAN puts the magnetic metals Cr, Fe and Co too low in energy beside many of their compounds, so this crystal's energy above the hull may be too high."], "caution": "The crystal's structure or ground state is in some doubt; see the notes after the results.", "values": {"mean_charges_e": {"Ca": 1.54, "Fe": 1.14, "O": -1.36, "Se": -1.31}, "mean_basin_volumes_Å3": {"Ca": 13.2, "Fe": 13.1, "O": 14.9, "Se": 33.9}}, "structure": {"cell": {"a": 5.897, "b": 3.91, "c": 13.034}, "sites": [["Ca", "4c", 0.2467, 0.25, 0.0818], ["Fe", "4c", 0.1137, 0.25, 0.7928], ["O", "4c", 0.2995, 0.25, 0.6751], ["Se", "4c", 0.2432, 0.25, 0.4029]], "relaxed_in": "r²SCAN", "starting_structure": "a calculated one from the Materials Project"}, "ground_state": {"method": "r²SCAN", "program": "our DFT code", "energy_above_hull_meV_per_atom": 45, "magnetic_order": "antiferromagnetic"}, "notes_on_the_results": {"notes": ["The remaining notes are on the crystal's structure and ground state.", "Without a U, the gap in r²SCAN of a compound with moments on an open d shell can be several times too narrow."]}, "run_times": {"this_property": ["Our DFT code, r²SCAN single point with Bader charges (16 atoms, 140 k-points, spin-polarised): 52 s on 16 vCPUs (AMD EPYC)."]}}